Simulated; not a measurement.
{"formula": "CuInTe2", "space_group": "I-42d", "property": "sound speeds, the Debye temperature, and rough estimates of the thermal conductivity", "method": {"name": "Christoffel's equation for sound, starting from the crystal as relaxed in optB88-vdW", "program": "VASP 6.6.1", "run_in": "optB88-vdW", "by_quantity": ["Debye temperature, longitudinal speed of sound, transverse speed of sound: optB88-vdW, from the elastic constants"], "in_general": "The elastic constants, from strained cells in the ground state's own method, give the speeds and the Debye temperature. Cahill's model gives the conductivity of a glass, and Slack's formula a rough one for the crystal, with no scattering calculated and the anharmonicity guessed from Poisson's ratio. In our test on 51 measured crystals, with r²SCAN's elastic constants, Slack's was typically off by a factor of 2.6, either way. The ground state's own program gives the stresses. Our own scripts fit the elastic constants to them, and apply the published formulas."}, "structure": {"cell": {"a": 6.285, "c": 12.62}, "sites": [["Cu", "4a", 0, 0, 0], ["In", "4b", 0, 0, 0.5], ["Te", "8d", 0.2147, 0.25, 0.125]], "relaxed_in": "optB88-vdW", "starting_structure": "a measured one from the Crystallography Open Database"}, "values": {"longitudinal_sound_speed_of_a_polycrystal_in_km/s": 3.44, "shear_sound_speed_of_a_polycrystal_in_km/s": 1.78, "Debye_mean_of_the_sound_speeds_in_km/s": 1.97, "highest_sound_speed_in_any_direction_in_km/s": 3.67, "lowest_sound_speed_in_any_direction_in_km/s": 1.37, "acoustic_impedance_of_a_polycrystal_in_MRayl": 19.9, "Debye_temperature_from_the_elastic_constants_in_K": 186, "least_lattice_thermal_conductivity_at_300_K_by_Cahill's_model_in_W/(m_K)": 0.38, "lattice_thermal_conductivity_at_300_K_by_Slack's_formula_in_W/(m_K)": null}, "notes_on_the_results": {"notes": ["Sound, from the elastic constants by VASP's optB88-vdW: in a polycrystal 3.44 km/s lengthwise and 1.78 in shear, from a bulk modulus of 44.1 GPa, a shear modulus of 18.3 GPa and a density of 5.78 g/cm³. Its acoustic impedance is 19.9 MRayl.", "The three waves' speeds in km/s are 3.20, 2.11 and 2.09 along a; 3.19, 2.09 and 2.09 along c. Over all directions they range from 1.37 to 3.67.", "Debye temperature: 186 K, from a mean speed of 1.97 km/s, which is over the single crystal's directions and weights the slowest waves most.", "Cahill's model gives 0.38 W/(m K) at 300 K for the conductivity that its lattice would have as a glass, which is roughly the least that it could have.", "In optB88-vdW it is a metal, whose electrons carry and scatter heat, so Slack's estimate is left out."]}, "run_times": {"this_calculation": ["The learned potential PET-OMat, finite-difference Hessian to precondition DFT's relaxation, 4 runs (8 atoms): 8 to 9 s each on 4 vCPUs (Intel Xeon), summing to 35 s.", "VASP, optB88-vdW relaxation in a fixed cell for the elastic constants, 4 runs (8 atoms, 11×11×11 k-mesh): from 11 min (2 steps) to 49 min (3 steps) on 16 vCPUs, summing to 1.7 h.", "Together these used 27 vCPU-hours."]}}